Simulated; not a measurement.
{"formula": "Pb5ZnGa6S15", "space_group": "Ama2", "property": "effective masses", "method": {"name": "r²SCAN without spin–orbit coupling or phonons, as the bare bands' conductivity masses, averaged over each edge's carriers at 300 K", "program": "The DFT code and BoltzTraP2 26.3.1", "known_error": "Without spin–orbit coupling, masses in compounds of Tl, Pb, Bi, Po or At can be far off, and in our tests on two lead chalcogenides were about four times the measured ones or more."}, "notes": ["A carrier's mass is the harmonic mean over directions.", "The distance to the next band is the least at one k-point, among the states within 0.1 eV of the edge.", "Spin–orbit coupling on its heavy atoms can change the masses markedly.", "Coordinates of k are in the reciprocal axes of the conventional cell.", "The remaining notes are on the crystal's structure and ground state.", "The gap in r²SCAN is typically 20 to 30% too narrow, by our tests.", "With spin–orbit coupling a gap in r²SCAN is usually too narrow, so it needn't be nearer the real one than the gap without."], "caution": "The crystal's structure or ground state is in some doubt; see the notes after the results.", "values": {"electron_mass_mₑ": 1.4, "electron_masses_by_direction_mₑ": {"along c": 0.89, "along b": 2.1, "along a": 2.1}, "electron_density_of_states_mass_mₑ": 2.2, "effective_density_of_conduction_states_at_300_K_per_cm3": 8.4e+19, "conduction_bottom_at": "near k = (0, 0, 0.5)", "distance_to_the_next_conduction_band_eV": 0.0, "hole_mass_mₑ": 2.4, "hole_masses_by_direction_mₑ": {"along a": 1.3, "along c": 3.3, "along b": 6.7}, "hole_density_of_states_mass_mₑ": 4.7, "effective_density_of_valence_states_at_300_K_per_cm3": 2.5e+20, "valence_top_at": "zone-boundary point k = (0, 0.5, 0.5)", "distance_to_the_next_valence_band_eV": 0.0}, "structure": {"cell": {"a": 22.321, "b": 18.152, "c": 6.303}, "sites": [["Pb", "4b", 0.25, 0.1539, 0], ["Pb", "8c", 0.1073, 0.1464, 0.448], ["Pb", "8c", 0.1116, 0.3648, 0.8377], ["Zn", "4a", 0, 0, 0.8696], ["Ga", "4b", 0.25, 0.3101, 0.4518], ["Ga", "4b", 0.25, 0.4714, 0.7926], ["Ga", "8c", 0.028, 0.1959, 0.9314], ["Ga", "8c", 0.1631, 0.4711, 0.3164], ["S", "4b", 0.25, 0.0126, 0.6418], ["S", "4b", 0.25, 0.1867, 0.4232], ["S", "4b", 0.25, 0.347, 0.8062], ["S", "8c", 0.0007, 0.4025, 0.6118], ["S", "8c", 0.0096, 0.3074, 0.0896], ["S", "8c", 0.0824, 0.0083, 0.6314], ["S", "8c", 0.1272, 0.2073, 0.8523], ["S", "8c", 0.1584, 0.3478, 0.3328], ["S", "8c", 0.1691, 0.026, 0.1407]], "relaxed_in": "r²SCAN", "starting_structure": "a measured one from the Crystallography Open Database"}, "ground_state": {"method": "r²SCAN", "program": "dft", "energy_above_hull_meV_per_atom": 11, "magnetic_order": "none"}, "notes_on_the_results": {"notes": ["The valence band comes within 0.02 eV of its top at a point near k = (0, 0, 0.5) too.", "The remaining notes are on the crystal's structure and ground state.", "The ground state's band edges weren't searched for again with spin–orbit coupling, so its gap with that may be too wide."]}, "run_times": {"this_property": ["r²SCAN single point with band energies, 7 runs (54 atoms, 12 k-points): from 22 s (bands at 1 k-point) to 23 min (bands at 320 k-points) on 16 vCPUs (Intel Xeon), summing to 55 min.", "BoltzTraP2, band interpolation and Boltzmann transport (54 atoms, 17 bands, 495 irreducible k-points): 10 s on 4 vCPUs (AMD EPYC).", "Together these used 15 vCPU-hours."]}}